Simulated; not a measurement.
{"formula": "Ni5Zn2Si", "space_group": "I4/mmm", "property": "plasma frequency and Fermi velocity", "method": {"name": "r²SCAN", "program": "The DFT code and BoltzTraP2 26.3.1", "known_error": "In our tests on 28 metals, its plasma frequencies missed the measured ones by 13% in the median and were mostly too high, most of all in the magnets Fe and FeSn, at 1.7 and 2.6 times the measured."}, "notes": ["BoltzTraP2 interpolated the bands from 212 irreducible k-points. The sums over the Fermi surface are at 300 K, without spin–orbit coupling. The plasma frequency is Drude's, unscreened. All electrons are taken to have one mean free path λ, which isn't calculated. Correlations that make electrons heavier are left out."], "structure": {"cell": {"a": 3.671, "c": 13.079}, "sites": [["Ni", "2a", 0, 0, 0], ["Ni", "8g", 0, 0.5, 0.1183], ["Zn", "4e", 0, 0, 0.2473], ["Si", "2b", 0, 0, 0.5]], "relaxed_in": "r²SCAN", "starting_structure": "a calculated one from the Alexandria database"}, "values": {"plasma_frequency_eV": 4.86, "rms_fermi_velocity_1e5_m_per_s": 4.48, "resistivity_times_mean_free_path_1e-16_ohm_m2": 9.98, "lowest_plasma_frequency_eV": 4.3, "highest_plasma_frequency_eV": 5.82, "resistivity_times_mean_free_path_along_best_axis_1e-16_ohm_m2": 7.53, "resistivity_times_mean_free_path_along_worst_axis_1e-16_ohm_m2": 11.9}, "ground_state": {"method": "r²SCAN", "program": "dft", "energy_above_hull_meV_per_atom": 39, "magnetic_order": "none"}, "notes_on_the_results": {"notes": ["The plasma frequency is 4.30 eV in the ab plane and 5.82 along c, with a root mean square of 4.86. On their own k-mesh, these sums have 0.50 states per eV and atom at the Fermi level.", "The resistivity times λ is 11.9 × 10⁻¹⁶ Ω m² in the ab plane and 7.53 along c, with a harmonic mean of 9.98."]}, "run_times": {"this_property": ["r²SCAN single point with band energies, 2 runs (8 atoms, 512 k-points): 17 s (bands at 87 k-points) and 22 s (bands at 212 k-points) on 4 vCPUs (AMD EPYC).", "r²SCAN single point with band energies (8 atoms, 512 k-points, bands at 320 k-points): 8 s on 16 vCPUs (AMD EPYC).", "BoltzTraP2, band interpolation and Boltzmann transport, 2 runs (8 atoms, 7 bands): 10 s (87 irreducible k-points) and 11 s (212 irreducible k-points) on 4 vCPUs (AMD EPYC).", "Together these used 6.1 vCPU-minutes."]}}